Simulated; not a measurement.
{"step": "HCHO* → HCO* + H*", "face": "Ni₂Al₃(10-11)", "about": "Part of a network of reactions for the thermal atomic layer deposition of Ni2Al3 on itself. The slab was cut from the crystal at rev-vdW-DF2's lattice (a = 4.023, c = 4.895 Å), and is 8.5 Å thick, with its lowest 56% of atoms held and Al outermost. In rev-vdW-DF2 it had the lowest surface energy of 27 endings of 9 low-index faces that aren't polar, each in its smallest cell, at chemical potentials midway between those of the film's equilibria with its two neighbouring solids. In rev-vdW-DF2's tests of this slab with Cl, CO and an adatom, a finer k-mesh than the energies' moved an energy of adsorption by up to 0.01 eV (0.9%), a wider cell (where the site was the same) by 0.01 eV (0.9%), and more held layers by 0.04 eV (2.9%), where the percentages are of those energies' mean size.", "method": "Plane-wave PAW DFT in our DFT code. rev-vdW-DF2 made the structures and vibrations, from starts that learned potentials proposed, and r²SCAN+rVV10, optB88-vdW and RPBE are single points on those structures. optB88-vdW is close kin to rev-vdW-DF2, so their agreement shows little, and RPBE has no dispersion, so it binds large fragments too weakly. A star marks what is adsorbed. Each fragment is alone in its cell on a clean face, where a film that grows is crowded and rough. Energies are electronic, with no zero-point energy unless they say so. The slab is Al60Ni30, with its lowest 50 atoms held, in a cell of 1.21 nm² by 25 Å, with a dipole correction. Its k-mesh is 2×2 shifted for structures and 3×3 for energies, which are extrapolated from a Gaussian smearing of 0.2 eV. Each energy had a search for lower electronic states. rev-vdW-DF2's also tested for a magnet, and the other methods have spin only where it found one. Wavenumbers are with the slab held still, so by the reduced mass the stretch of a bond to one of its atoms is too low, by up to about half where that atom is much the lighter. Reactants and products are each at their lowest found, and apart, from runs that aren't among those timed here. Free molecules and solids were relaxed in rev-vdW-DF2 too, in cells and meshes of their own, and each method has one cutoff for them and the slab. Atoms count as bonded within 1.22 times the sum of their covalent radii plus 0.1 Å, and hollows of different stacking aren't told apart.", "search": "The learned potential PET-MAD began 18 scans and 40 guesses with the bonds half made, and refined the lowest, which it also tried at 24 other places. Another learned potential climbed from 32 copies of the lowest tops. DFT tried 3 of the lowest paths, and a lower one may exist. Moves between sites and conformers are taken to be faster than the step. One calculator jumped between all these structures, which is the likely cause of any warning on its trajectory's energy.", "known_errors": ["Against 15 barriers of small molecules on Ru, Rh, Ir and NiAl, derived from measurements (three are those of functionals that match molecular beams, one of them RPBE), the mean absolute error was 0.41 eV (46% of the mean size) in rev-vdW-DF2, 0.50 (55%) in r²SCAN+rVV10, 0.35 (39%) in optB88-vdW and 0.16 (18%) in RPBE. On average rev-vdW-DF2 put the 7 from the gas 0.56 eV (77%) too low, the 5 splittings on the surface 0.29 eV (31%) too low and the 3 recombinations 0.28 eV (22%) too high. In rev-vdW-DF2, 29 differences between them of over 0.2 eV (0.87 on average) were 58% off, and 86% had the right sign. So rev-vdW-DF2 missed our pass mark (0.2 eV and 25%, with differences under 50% off and 85% right in sign). RPBE met it. Trends between faces are barely tested. No measured case had a halogen, a precursor or a large ligand, or was on Mo or a silicide.", "A random 162 steps were searched again on PET-MAD alone, about three times as hard and from another seed. In rev-vdW-DF2 its top was over 0.1 eV lower (about 14% of a typical barrier) in 24, and that much higher in 11. Only 10 of the lower ones were converged saddles that lead to the products, and those were at most 0.5 eV lower.", "As a test of the program alone, VASP made r²SCAN+rVV10 single points on the same structures for 1099 steps of smaller fragments without spin. Its barriers differed from our DFT code's by a mean 0.004 eV (0.6% of their mean size), and by at most 0.03."], "outcome": "The top is a saddle that was converged on DFT's forces, with a negative curvature along its mode. DFT relaxations from its two sides gave the structures before and after it. Those could stop at 0.05 eV/Å, so either may be a shelf and no true minimum.", "top_above_the_reactants_eV": {"rev-vdW-DF2": 0.88, "r²SCAN+rVV10": 0.91, "optB88-vdW": 0.88, "RPBE": 0.85, "range": "0.06 eV, 7% of their mean size (0.03 eV without RPBE)"}, "top_above_the_free_molecule_eV": {"rev-vdW-DF2": -1.73, "r²SCAN+rVV10": -1.88, "optB88-vdW": -1.81, "RPBE": -1.16, "range": "0.72 eV, 44% of their mean size (0.15 eV without RPBE)", "signs": "agree"}, "reaction_energy_eV": {"rev-vdW-DF2": -0.25, "r²SCAN+rVV10": -0.37, "optB88-vdW": -0.31, "RPBE": -0.06, "range": "0.31 eV, 125% of their mean size (0.12 eV without RPBE)", "signs": "agree"}, "rates": {"about": "By transition-state theory, at kT/h over the highest in free energy of the top and the two sides, with no tunnelling, diffusion or count of equivalent paths. Where two fragments meet, a constant is per site, and is to be multiplied by both coverages. The adsorbate's atoms vibrate harmonically on a rigid slab, with imaginary modes and those under 50 cm⁻¹ raised to that, which understates the entropy of what is loosely bound.", "°C": [200, 300, 400], "forward": {"rev-vdW-DF2_zero_point_change_to_the_top_eV": -0.16, "rev-vdW-DF2_prefactor_over_the_top_at_300_°C_per_s": "1.1e+13", "log10_rate_constant_per_s": {"rev-vdW-DF2": [5.3, 6.7, 7.7], "r²SCAN+rVV10": [5.0, 6.5, 7.5], "optB88-vdW": [5.4, 6.8, 7.7], "RPBE": [5.6, 7.0, 7.9], "range": [0.6, 0.5, 0.4], "range_without_RPBE": [0.4, 0.3, 0.2]}}, "backward": {"rev-vdW-DF2_zero_point_change_to_the_top_eV": -0.02, "rev-vdW-DF2_prefactor_over_the_top_at_300_°C_per_s": "1.5e+13", "log10_rate_constant_per_s": {"rev-vdW-DF2": [1.4, 3.5, 5.0], "r²SCAN+rVV10": [-0.2, 2.1, 3.8], "optB88-vdW": [0.7, 2.9, 4.5], "RPBE": [3.7, 5.4, 6.6], "range": [3.9, 3.3, 2.8], "range_without_RPBE": [1.6, 1.4, 1.2]}}, "from_the_gas": {"about": "Of an ideal gas that is trapped at every collision, and then either leaves or takes this step, on 15 sites a nm².", "collisions_per_site_and_s_at_10_Pa": [15000.0, 13000.0, 12000.0], "log10_chance_per_collision": {"rev-vdW-DF2": [0.0, 0.0, 0.0], "r²SCAN+rVV10": [0.0, 0.0, 0.0], "optB88-vdW": [0.0, 0.0, 0.0], "RPBE": [0.0, 0.0, 0.0], "range": [0.0, 0.0, 0.0], "range_without_RPBE": [0.0, 0.0, 0.0]}}}, "in_rev-vdW-DF2": {"apart": {"HCHO*": "C to 1 Al; O to 2 Al", "HCO*": "C to 2 Al; O to 2 Al", "H*": "H to 1 Al"}, "along_the_path": {"before": {"eV_against_the_top_on_the_structures_mesh": -0.73, "parting_C1–H2_Å": 1.11, "bonded": "C to 1 Al; O to 1 Al"}, "top": {"eV_against_the_top_on_the_structures_mesh": 0.0, "parting_C1–H2_Å": 1.88, "bonded": "C to 1 Al; H to 1 Al; O to 1 Al"}, "after": {"eV_against_the_top_on_the_structures_mesh": -0.09, "parting_C1–H2_Å": 2.86, "bonded": "C to 1 Al; H to 1 Al; O to 1 Al"}}, "at_the_top": {"bonds_to_the_slab_Å": {"C1–Al(s)": [2.03], "H2–Al(s)": [1.69], "O4–Al(s)": [1.89]}, "own_bonds_Å": {"C1–H3": 1.11, "C1–O4": 1.3}, "bader_charge_e": -1.66, "bader_charges_e": {"C1": 0.17, "H2": -0.57, "H3": 0.04, "O4": -1.3}, "work_function_eV": {"clean": 3.87, "with_it": 4.01}, "largest_move_of_a_slab_atom_Å": 0.25, "wavenumbers_cm-1": "470i 159 242 334 383 524 634 800 1248 1284 1456 2901", "structure_Å": "C1 0.00 0.00 1.91; H2 1.87 -0.05 1.73; H3 0.20 -0.37 2.94; O4 -0.42 1.23 1.89; Al(s) -0.21 -0.98 0.14; Al(s) 2.55 -0.08 0.18; Al(s) -0.75 1.92 0.16"}}, "notes": ["No barrier was sought between the gas and its adsorbed state."], "run_times": ["a search for a fragment's poses with the learned potential PET-MAD (94 atoms): 187 s on 16 vCPUs (AMD EPYC).", "a search for a step's saddles with the learned potential PET-MAD (94 atoms): 696 s on 16 vCPUs (Intel Xeon).", "rev-vdW-DF2 search for a saddle and its ends in our DFT code, with the learned potential PET-MAD choosing the steps (94 atoms): 772 s on 16 vCPUs (Intel Xeon).", "rev-vdW-DF2 relaxation of a slab in our DFT code (90 atoms): 31 s on 16 vCPUs (AMD EPYC).", "rev-vdW-DF2 single point on a slab in our DFT code, with a search for lower electronic states, 3 runs (90 to 94 atoms): 43 to 650 s each on 16 vCPUs (AMD EPYC, Intel Xeon).", "r²SCAN+rVV10 single point on a slab in our DFT code, with a search for lower electronic states, 2 runs (90 to 94 atoms): 135 to 143 s each on 16 vCPUs (AMD EPYC).", "optB88-vdW single point on a slab in our DFT code, with a search for lower electronic states, 2 runs (90 to 94 atoms): 32 to 56 s each on 16 vCPUs (AMD EPYC).", "RPBE single point on a slab in our DFT code, with a search for lower electronic states, 2 runs (90 to 94 atoms): 41 to 42 s each on 16 vCPUs (AMD EPYC, Intel Xeon).", "searches for saddles and their ends with a learned potential, and not DFT (94 atoms): 15 s on one shared H100.", "rev-vdW-DF2 force constants of an adsorbate by finite differences in our DFT code (94 atoms): 816 s on 16 vCPUs (Intel Xeon)."]}